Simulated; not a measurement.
{"material": "amorphous Si₄₆Te₃₁S₂₃", "family": "selector and phase-change alloys", "design": {"base": "Si", "second": "Te", "second_percent": 31, "third": "S", "third_percent": 23, "fourth": null, "fourth_percent": 0}, "nominal_atomic_percent": {"S": 23.0, "Si": 46.0, "Te": 31.0}, "method": "One cell of this glass, which learned potentials quenched from the melt and DFT then relaxed. One cell's values scatter about the glass's. The melts were cooled under a load, which was chosen to bring six trial glasses near their measured densities. So fast a quench leaves more disorder than a real glass has, and the composition may really crystallise or unmix. VASP then calculated the cells in r²SCAN+rVV10 at one k-point, without spin. A cell counts as relaxed if no force is over 0.15 eV/Å. A learned potential proposes how the ions follow a strain or a field, and directions in which it slides are pinned. That can leave one cell's modulus a fifth too high. The moduli are Voigt's averages, an upper bound. Neighbours are counted within 0.4 Å of the sum of their covalent radii but not across four-membered rings, and their means are over the atoms. The mean bond length averages each kind of bond's median. The formation energy is from the elements' crystals and molecules, whose runs had their own cutoff and k-meshes, with no correction. The electrons' responses are plain r²SCAN's. The spectrum is of independent electrons on a finer mesh, with the empty bands raised by HSE06's shift. Tauc's line is fitted where α is 100,000 to 400,000 per cm. The index is at 1550 nm, from that spectrum alone. The index leaves out the defects' absorption, below the Tauc gap or under 0.25 eV in r²SCAN. A nearly gapless cell's index can be a fifth from the others'.", "check_against_measurements": {"summary": "Against measurements on chalcogenide films and glasses, this method's mean error, and its root-mean-square error in a change, were: density 3% low and 4% (32 cases, and 1 with no value); Young's modulus 14% low and 20% (32 cases); index 7% high and 11% (18 cases); dielectric constant κ 4% high and 24% (8 cases, and 2 with no value); Tauc gap 22% low and 29% (27 cases). Over amorphous materials of all sorts, they were 1% high and 2% for 50 bond lengths, and 1% high and 13% for 53 coordination numbers. Between like materials the Tauc gap did no better than predicting no change. There were too few cases to judge dielectric constant κ. No formation energy or thermal conductivity was compared.", "properties": {"density": {"bar": "met", "least_change_taken_as_resolved": "10%"}, "Young's modulus": {"bar": "missed, with an error in a change of 20%, against a bar of 13% and 44% for predicting no change", "least_change_taken_as_resolved": "22%"}, "refractive index": {"bar": "missed, with an error in a change of 11%, against a bar of 3.5% and 22% for predicting no change", "least_change_taken_as_resolved": "13%"}, "mean bond length": {"bar": "missed, with an error in a change of 2.7% among films, against a bar of 2% and 22% for predicting no change", "least_change_taken_as_resolved": "4%"}, "mean coordination number": {"bar": "missed, with an error in a change of 13% (15% among films), against a bar of 10% and 69% for predicting no change", "least_change_taken_as_resolved": "17%"}}, "failed": {"Tauc gap, between like materials": "an error in a change of 29%, against a bar of 9% and 24% for predicting no change"}}, "atoms_in_the_cell": {"S": 23, "Si": 46, "Te": 31}, "density_g_per_cm3": 3.381, "youngs_modulus_gpa": 24.98, "mean_coordination": 2.92, "mean_bond_length_angstrom": 2.368, "formation_energy_ev_per_atom": -0.15, "static_dielectric_constant": 9.067, "refractive_index": 2.737, "tauc_gap_ev": 1.38, "bulk_modulus_gpa": 19.392, "shear_modulus_gpa": 9.718, "electronic_dielectric_constant": 7.053, "hse06_gap_between_levels_at_gamma_ev": 1.293, "failures": [], "structure_from_the_learned_potential": {"cubic_cell_side_angstrom": 14.357, "positions_angstrom": {"S": [[14.15, 7.082, 11.365], [13.112, 0.136, 4.927], [7.67, 5.306, 12.428], [13.303, 6.336, 5.655], [12.746, 2.291, 12.055], [2.045, 7.977, 13.878], [13.065, 9.963, 14.044], [1.433, 6.967, 3.137], [13.146, 0.514, 8.703], [8.353, 3.414, 7.688], [2.983, 1.726, 5.608], [5.764, 0.243, 9.154], [2.101, 10.912, 9.481], [5.825, 13.09, 6.081], [5.831, 7.195, 9.865], [12.344, 9.493, 10.53], [11.407, 3.251, 4.773], [2.064, 5.013, 5.977], [7.649, 9.897, 8.527], [8.735, 3.771, 1.21], [14.132, 4.837, 13.974], [8.53, 13.136, 3.546], [7.865, 12.663, 14.321]], "Si": [[4.858, 8.995, 10.523], [7.716, 8.23, 9.864], [8.112, 1.57, 6.56], [2.869, 9.74, 0.455], [2.55, 8.897, 10.091], [12.02, 11.617, 10.203], [7.135, 13.095, 1.904], [8.907, 6.03, 6.339], [11.333, 1.662, 8.517], [5.917, 3.891, 4.931], [2.184, 9.059, 6.367], [9.957, 0.196, 2.701], [9.241, 4.804, 11.002], [13.96, 3.366, 10.664], [2.527, 3.489, 4.51], [4.78, 2.499, 6.51], [1.176, 8.632, 11.991], [12.13, 11.894, 7.822], [11.676, 9.206, 12.564], [8.322, 7.285, 1.322], [5.911, 2.245, 9.957], [8.157, 3.026, 9.81], [5.235, 9.697, 0.484], [0.592, 5.567, 4.518], [7.909, 2.732, 4.537], [9.555, 11.402, 0.407], [13.821, 2.698, 13.865], [11.154, 1.046, 4.675], [1.086, 8.817, 4.159], [5.79, 10.793, 9.257], [2.794, 2.626, 12.0], [0.176, 10.701, 12.625], [9.709, 10.397, 12.673], [4.528, 11.866, 7.456], [8.343, 1.968, 2.362], [9.53, 4.361, 4.713], [8.675, 6.981, 13.341], [9.391, 5.398, 2.517], [8.0, 8.888, 12.159], [0.526, 5.172, 12.011], [12.038, 7.376, 4.221], [13.403, 13.656, 6.914], [10.176, 0.582, 6.716], [5.891, 9.886, 12.512], [6.062, 0.593, 7.074], [1.116, 10.735, 7.571]], "Te": [[4.57, 3.889, 8.604], [1.738, 1.591, 14.053], [12.392, 4.001, 8.714], [11.812, 6.022, 2.097], [9.396, 9.502, 2.121], [2.051, 10.62, 2.716], [13.188, 9.679, 7.337], [9.999, 8.171, 5.482], [3.03, 5.144, 12.027], [12.348, 2.026, 1.313], [9.504, 6.609, 8.959], [1.541, 1.939, 9.897], [1.498, 13.077, 6.737], [13.095, 9.552, 3.56], [9.669, 12.151, 10.915], [6.476, 6.257, 5.709], [9.807, 12.446, 6.984], [2.28, 11.793, 13.516], [0.403, 3.447, 3.216], [5.757, 7.335, 1.282], [11.355, 13.137, 1.065], [5.984, 12.181, 11.411], [4.562, 9.759, 5.949], [13.846, 12.805, 11.444], [5.468, 11.339, 2.459], [6.094, 0.999, 1.708], [9.724, 1.153, 10.422], [4.381, 4.179, 2.976], [5.185, 1.874, 12.322], [1.983, 7.275, 8.232], [11.121, 6.715, 12.653]]}}, "structure_relaxed_by_dft": {"cubic_cell_side_angstrom": 14.324, "positions_angstrom": {"S": [[14.304, 7.116, 11.13], [12.965, 0.128, 4.803], [7.72, 5.272, 12.476], [13.259, 6.324, 5.628], [12.657, 2.424, 12.033], [2.188, 8.04, 13.569], [13.153, 10.037, 13.955], [1.246, 6.878, 2.927], [13.2, 0.529, 8.511], [8.117, 3.298, 7.731], [2.918, 1.804, 5.722], [5.606, 0.276, 9.305], [2.626, 11.135, 8.895], [5.097, 13.049, 6.346], [5.873, 7.118, 9.934], [12.334, 9.467, 10.499], [11.342, 3.274, 4.872], [2.049, 5.128, 5.889], [7.774, 9.759, 8.552], [8.492, 3.81, 1.313], [14.123, 4.946, 13.93], [8.514, 13.105, 3.563], [7.947, 12.706, 0.014]], "Si": [[4.963, 8.932, 10.606], [7.799, 8.086, 9.93], [7.987, 1.43, 6.602], [2.929, 9.766, 0.291], [2.722, 9.095, 9.895], [12.017, 11.576, 10.132], [7.125, 13.077, 1.918], [8.876, 6.006, 6.408], [11.349, 1.651, 8.422], [5.868, 3.876, 5.018], [2.216, 8.952, 6.086], [9.893, 0.249, 2.688], [9.327, 4.621, 11.119], [13.956, 3.399, 10.655], [2.498, 3.514, 4.533], [4.716, 2.55, 6.635], [1.239, 8.773, 11.758], [12.095, 11.835, 7.764], [11.718, 9.206, 12.551], [8.322, 7.287, 1.395], [5.863, 2.267, 10.101], [8.113, 2.961, 9.865], [5.262, 9.65, 0.492], [0.531, 5.53, 4.437], [7.819, 2.678, 4.629], [9.59, 11.373, 0.5], [13.68, 2.825, 13.869], [11.036, 1.098, 4.646], [1.018, 8.747, 3.926], [6.017, 10.658, 9.411], [2.758, 2.538, 12.128], [0.253, 10.76, 12.506], [9.75, 10.364, 12.726], [4.646, 11.356, 7.637], [8.22, 1.98, 2.434], [9.444, 4.314, 4.809], [8.758, 6.928, 13.393], [9.268, 5.375, 2.63], [8.085, 8.818, 12.214], [0.59, 5.221, 11.966], [11.952, 7.353, 4.239], [13.28, 13.596, 6.76], [10.112, 0.555, 6.689], [5.995, 9.83, 12.557], [5.879, 0.567, 7.227], [1.205, 10.742, 7.153]], "Te": [[4.523, 3.937, 8.729], [1.573, 1.571, 14.133], [12.453, 3.995, 8.639], [11.704, 5.986, 2.146], [9.206, 9.541, 2.27], [1.845, 10.605, 2.447], [13.298, 9.652, 7.351], [9.972, 8.159, 5.591], [3.083, 5.037, 12.128], [12.079, 2.249, 1.276], [9.548, 6.425, 9.02], [1.553, 1.862, 10.005], [1.341, 13.018, 6.184], [12.971, 9.543, 3.544], [9.704, 12.097, 10.945], [6.45, 6.248, 5.735], [9.78, 12.363, 6.922], [2.386, 11.853, 13.339], [0.374, 3.332, 3.24], [5.753, 7.327, 1.363], [11.363, 13.164, 1.105], [6.083, 12.139, 11.448], [4.614, 9.669, 5.769], [13.997, 12.76, 11.13], [5.297, 11.439, 2.314], [5.968, 0.961, 1.834], [9.745, 1.062, 10.304], [4.393, 4.15, 3.014], [5.161, 1.835, 12.478], [2.07, 7.396, 8.121], [11.202, 6.724, 12.637]]}}, "run_times": ["melt and quench on a learned NEP in LAMMPS, and an anneal on PET-MAD-S 1.6, 6 runs (100 atoms): 1,048 to 1,180 s each on 4 vCPUs (AMD EPYC).", "r²SCAN+rVV10 relaxation in VASP, 6 runs (100 atoms): 380 to 1,916 s each on 16 vCPUs (AMD EPYC).", "r²SCAN response to a field in VASP, 4 runs (100 atoms): 939 to 2,521 s each on 16 vCPUs (AMD EPYC, Intel Xeon).", "r²SCAN+rVV10 force constants in VASP, 4 runs (100 atoms): 480 to 782 s each on 16 vCPUs (AMD EPYC, Intel Xeon).", "r²SCAN+rVV10 elastic constants in VASP, 6 runs (100 atoms): 991 to 1,539 s each on 16 vCPUs (AMD EPYC).", "HSE06 levels in VASP, 4 runs (100 atoms): 127 to 164 s each on 16 vCPUs (AMD EPYC, Intel Xeon).", "r²SCAN optical spectrum in VASP, 4 runs (100 atoms): 672 to 837 s each on 16 vCPUs (AMD EPYC, Intel Xeon)."]}